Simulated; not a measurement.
{"formula": "Sr2CaSe3", "space_group": "P-3m1", "property": "phonon spectrum", "method": {"name": "harmonic phonons by finite displacements in r²SCAN+rVV10", "program": "The DFT code for the forces and phonopy 4.13 for the interpolation, with our own scripts for the force constants and sums", "known_error": "In our tests of r²SCAN on insulators without moments, the highest optical frequency at Γ, without any longitudinal shift, was typically 1.3% from the measured one (91 crystals) and the entropy at 298 K 1.2% (62), with nine in ten within about 6 and 4%, but one soft polar mode was 30% too low."}, "notes": ["The force constants are from frozen waves at 8 distinct wavevectors, on a superlattice that is at least 15 Å across.", "The LO–TO splitting is from Born charges and ε∞ found by perturbation theory with r²SCAN.", "The optical frequencies at Γ are without the shift of the longitudinal modes.", "The sums over the modes are given whether or not the crystal survives to each temperature, and leave out anharmonicity and thermal expansion.", "An instability between the calculated wavevectors could be missed, as could a weak one to a uniform strain.", "The Debye temperature is that of a Debye spectrum with the same mean frequency, and can lie far from the usual one, which rests on the sound waves.", "The dispersion's lines are in the reciprocal axes of the conventional cell, and run from Γ up to the wave that doubles the primitive cell. A point with * is interpolated, which is least sure for the lowest branches, and can make a real mode imaginary. At ζ = 0 the longitudinal modes have their shift for that direction.", "The remaining notes are on the crystal's structure and ground state.", "The gap in r²SCAN+rVV10 is typically 20 to 30% too narrow, by our tests."], "structure": {"cell": {"a": 4.334, "c": 10.627}, "sites": [["Sr", "2d", "1/3", "2/3", 0.328], ["Ca", "1a", 0, 0, 0], ["Se", "1b", 0, 0, 0.5], ["Se", "2d", "1/3", "2/3", 0.8446]], "relaxed_in": "r²SCAN+rVV10", "starting_structure": "a calculated one from the Open Quantum Materials Database"}, "values": {"has_imaginary_modes": false, "highest_frequency_cm-1": 250, "optical_frequencies_at_gamma_cm-1": [82, 82, 93, 93, 120, 126, 133, 133, 139, 139, 153, 166, 166, 193, 235], "highest_longitudinal_frequency_at_gamma_cm-1": 250, "frequencies_at_zone_boundary_cm-1": {"A": [44, 44, 50, 50, 64, 70, 116, 116, 120, 120, 143, 143, 155, 166, 166, 186, 208, 250], "M": [72, 72, 92, 105, 107, 109, 119, 127, 132, 132, 141, 150, 154, 157, 166, 168, 173, 212], "L": [75, 86, 87, 95, 112, 114, 119, 120, 120, 135, 146, 155, 156, 158, 163, 166, 172, 214]}, "dispersion_cm-1": {"(ζ, 0, 0)": {"ζ = 0": [0, 0, 0, 82, 82, 93, 93, 120, 127, 133, 133, 139, 146, 153, 166, 193, 231, 235], "ζ = 1/8*": [30, 32, 49, 79, 79, 93, 100, 127, 129, 130, 134, 143, 151, 154, 166, 184, 224, 228], "ζ = 1/4*": [56, 62, 77, 82, 87, 95, 113, 123, 133, 139, 143, 146, 149, 160, 166, 168, 198, 221], "ζ = 3/8*": [71, 76, 82, 92, 97, 114, 121, 126, 130, 138, 144, 144, 152, 157, 166, 169, 177, 214], "ζ = 1/2": [72, 72, 92, 105, 107, 109, 119, 127, 132, 132, 141, 150, 154, 157, 166, 168, 173, 212]}, "(ζ, ζ, 0)": {"ζ = 0": [0, 0, 0, 82, 82, 93, 93, 120, 127, 133, 133, 139, 146, 153, 166, 193, 231, 235], "ζ = 1/6": [58, 77, 79, 84, 97, 104, 108, 126, 126, 139, 146, 148, 152, 156, 165, 168, 194, 215], "ζ = 1/4*": [80, 86, 92, 104, 105, 117, 118, 120, 130, 139, 143, 149, 155, 156, 161, 170, 182, 198], "ζ = 1/3": [93, 93, 96, 102, 102, 117, 131, 133, 133, 139, 139, 145, 154, 157, 157, 171, 185, 185], "ζ = 1/2": [72, 72, 92, 105, 107, 109, 119, 127, 132, 132, 141, 150, 154, 157, 166, 168, 173, 212]}, "(0, 0, ζ)": {"ζ = 0": [0, 0, 0, 82, 82, 93, 93, 120, 129, 133, 133, 139, 139, 166, 166, 193, 207, 250], "ζ = 1/8*": [12, 12, 17, 77, 77, 97, 97, 111, 132, 132, 137, 140, 140, 166, 166, 192, 207, 250], "ζ = 1/4*": [24, 24, 34, 68, 68, 98, 104, 104, 128, 128, 141, 141, 146, 166, 166, 190, 208, 250], "ζ = 3/8*": [35, 35, 50, 58, 58, 83, 111, 111, 124, 124, 142, 142, 152, 166, 166, 187, 208, 250], "ζ = 1/2": [44, 44, 50, 50, 64, 70, 116, 116, 120, 120, 143, 143, 155, 166, 166, 186, 208, 250]}}, "density_of_states": {"bin_width_cm-1": 20, "percent_of_modes": [0, 1, 3, 8, 13, 13, 18, 23, 12, 3, 5, 1, 0]}, "mean_frequency_cm-1": 131, "mean_frequency_by_element_cm-1": {"Sr": 120, "Ca": 168, "Se": 126}, "debye_temperature_of_the_mean_frequency_K": 251, "widest_gap_cm-1": 0, "zero_point_energy_meV_per_atom": 24.3, "vibrational_free_energy_meV_per_atom": {"50 K": 24, "100 K": 19, "200 K": -4, "298 K": -38, "600 K": -188, "1000 K": -446}, "vibrational_entropy_J_per_K_mol_atoms": {"50 K": 4.3, "100 K": 14.1, "200 K": 28.8, "298 K": 38.2, "600 K": 55.4, "1000 K": 68.0}, "isochoric_heat_capacity_J_per_K_mol_atoms": {"50 K": 9.4, "100 K": 18.5, "200 K": 23.0, "298 K": 24.1, "600 K": 24.7, "1000 K": 24.9}, "isochoric_specific_heat_at_298_K_J_per_g_K": 0.319, "mean_on_site_force_constant_N_per_m": {"Sr": 82, "Ca": 70, "Se": 79}, "rms_displacement_along_one_axis_at_298_K_Å": {"Sr": 0.095, "Ca": 0.1, "Se": 0.094}, "rms_displacement_along_one_axis_at_0_K_Å": {"Sr": 0.043, "Ca": 0.053, "Se": 0.044}, "rms_displacement_by_axis_at_298_K_Å": {"Sr": {"c": 0.096, "perpendicular to c": 0.095}, "Ca": {"c": 0.098, "perpendicular to c": 0.101}, "Se": {"c": 0.094, "perpendicular to c": 0.094}}}, "ground_state": {"method": "r²SCAN+rVV10", "program": "dft", "energy_above_hull_meV_per_atom": 9, "magnetic_order": "none"}, "notes_on_the_results": {"notes": ["The zone's boundary is listed only where a wave doubles the cell. The softest mode there has 55% of its kinetic energy on Sr and 45% on Se, and moves the atoms mostly perpendicular to c. Se moves furthest.", "The spectrum has no gap wider than 6 cm⁻¹."]}, "run_times": {"this_property": ["r²SCAN+rVV10 single point, 27 runs: from 8 s (6 atoms, 72 k-points) to 26 s (12 atoms, 36 k-points) on 4 vCPUs (AMD EPYC), summing to 9.4 min.", "r²SCAN+rVV10 single point, 16 runs: from 10 s (18 atoms, 24 k-points) to 84 s (36 atoms, 12 k-points) on 16 vCPUs (AMD EPYC), summing to 7.2 min.", "r²SCAN DFPT permittivity and Born charges with their ground state (6 atoms, 81 k-points, further k-points of its own for the field's response): 26 s on 4 vCPUs (AMD EPYC).", "phonopy, phonon spectrum and thermal properties from given force constants (6 atoms): 2 s on 4 vCPUs (AMD EPYC).", "phonopy, phonon density of states from given force constants (6 atoms): 2 s on 4 vCPUs (AMD EPYC).", "phonopy, phonon dispersion from given force constants (6 atoms): 2 s on 4 vCPUs (AMD EPYC).", "Together these used 2.6 vCPU-hours."]}}